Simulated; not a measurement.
{"formula": "K2AgF4", "space_group": "Cmce", "property": "magnetocrystalline anisotropy and orbital moments", "method": {"name": "r²SCAN with spin–orbit coupling, by second variation with a local stand-in for r²SCAN's exchange–correlation kernel in the spins' response", "program": "dft", "known_error": "On 20 ferromagnetic metals in our tests, given their measured structures and orders, it had the measured easy direction for 15 and the anisotropy constant within a factor of two for 10, but another order can reverse its sign."}, "notes": ["These values belong to the calculated collinear order, which may well not be the real one, and another order would have others.", "The finest k-mesh has 1,296 points, with 139 empty bands and a smearing of 0.1 eV.", "An element's sites are numbered as they come in the structure.", "The remaining notes are on the crystal's structure and ground state.", "A real form can lie above another if it is made at high pressure or temperature. DFT can also misrank two forms, as r²SCAN puts rutile above anatase, and hcp Co above bcc.", "Without a U, r²SCAN can turn an insulating oxide or halide with moments into a metal.", "r²SCAN can give a metal moments that are too large, or that the real one lacks, and can choose the wrong order."], "caution": "Some of these results are doubtful; see the notes after them.", "structure": {"cell": {"a": 5.984, "b": 12.755, "c": 6.447}, "sites": [["K", "8f", 0, 0.1401, 0.4736], ["Ag", "4a", 0, 0, 0], ["F", "8e", 0.25, 0.48, 0.25], ["F", "8f", 0, 0.1642, 0.0634]], "relaxed_in": "r²SCAN", "starting_structure": "a measured one from the Crystallography Open Database"}, "values": {"anisotropy_constant_MJ_per_m3": null}, "ground_state": {"method": "r²SCAN", "program": "dft", "energy_above_hull_meV_per_atom": 20, "magnetic_order": "ferromagnetic", "kind_of_order_is_decided_in_this_method": false}, "notes_on_the_results": {"notes": ["None of the figures below is given as a value, since r²SCAN loses the gap that the crystal has in its ground state.", "Spin–orbit coupling is added to the collinear state by second variation. In r²SCAN the spin moments within atomic spheres are Ag 0.56, F1 0.11, F2 0.10 μB. The net spin moment gives μ₀M = 0.09 T.", "The easiest direction comes out as b. Spins along c cost 0.400 meV per magnetic atom more, and along a, the hardest, 0.500. The barrier between the first two is K = 0.52 MJ/m³.", "Orbital moments within atomic spheres, in second variation, with the spins along b and then along c, and positive where parallel to the atom's spin: Ag 0.066 and 0.107; F1 −0.004 and −0.003; F2 0.000 and −0.004 μB.", "The remaining notes are on the crystal's structure and ground state.", "The crystal lies 20 meV per atom above another structure of this formula, one from the Materials Project in space group P2_1/c.", "The magnetic order is undecided, since the lowest states are too close to rank with confidence."]}, "run_times": {"this_property": ["r²SCAN single point with force-theorem magnetic anisotropy, 2 runs (14 atoms, 162 k-points, spin-polarised): 43 s and 2.4 min (1,296-point k-mesh for the non-self-consistent bands) on 16 vCPUs (AMD EPYC).", "pymatgen, Ewald sums of magnetic dipoles: 1 s on 4 vCPUs (Intel Xeon).", "Together these used 49 vCPU-minutes."]}}